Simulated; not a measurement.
{"formula": "LaYbO3", "space_group": "Pnma", "property": "magnetic ordering temperature, exchange couplings and magnons", "method": {"name": "r²SCAN fit to collinear orders' energies, with a classical Monte Carlo", "program": "The DFT code and UppASD 6.0.2", "known_error": "Our tests had too few crystals with such spins to give its error."}, "notes": ["These values belong to the calculated collinear order, which may well not be the real one, and another order would have others.", "The couplings are from the energies of collinear orders, with the relaxed crystal held. 15 runs were made, in cells of up to 40 atoms. The k-meshes have 32 to 72 points.", "The Curie–Weiss temperature is much rougher than an ordering temperature, and can have the wrong sign where couplings compete.", "With the same couplings, quantum spins S would have mean-field and Curie–Weiss temperatures (S + 1)/S times as large as these classical ones.", "The remaining notes are on the crystal's structure and ground state.", "r²SCAN binds trivalent Yb too weakly, by about 0.6 eV for each Yb atom beyond its usual error, and divalent YbCl₂ by 0.4, in our tests against measurement. It also puts Yb's filled 4f levels too high, which narrows the gap of a compound of divalent Yb or closes it.", "Beside the open 4f shell of trivalent Ce, Eu or Yb, the gap in r²SCAN usually opens at the 4f levels, and was 4 to 8 times too narrow in our tests on five oxides.", "With spin–orbit coupling a gap in r²SCAN is usually too narrow, so it needn't be nearer the real one than the gap without.", "r²SCAN can choose the wrong magnetic order, or give one to a crystal that really has none."], "caution": "The crystal's structure or ground state is in some doubt; see the notes after the results.", "structure": {"cell": {"a": 6.016, "b": 8.407, "c": 5.834}, "sites": [["La", "4c", 0.0491, 0.25, 0.4845], ["Yb", "4a", 0, 0, 0], ["O", "4c", 0.4452, 0.25, 0.6224], ["O", "8d", 0.1975, 0.5658, 0.6967]], "relaxed_in": "r²SCAN", "starting_structure": "a calculated one from the Materials Project"}, "values": {"curie_temperature_K": null}, "measured": ["The measured magnetic order is antiferromagnetic, in a slightly canted G-type pattern, at 1.5 K, by neutron diffraction, on a powder (Martinelli et al., Journal of Physics: Condensed Matter, 2013).", "The measured Néel temperature is 2.4 K, by magnetisation and neutron diffraction, on a powder (Martinelli et al., Journal of Physics: Condensed Matter, 2013).", "Another published value of the Néel temperature is 2.7 K (quoted by Wikipedia).", "A real order can be non-collinear, or repeat over a longer distance than any of the few arrangements that are calculated."], "ground_state": {"method": "r²SCAN", "program": "dft", "energy_above_hull_meV_per_atom": 0, "magnetic_order": "ferromagnetic", "kind_of_order_is_decided_in_this_method": false}, "notes_on_the_results": {"notes": ["Because of the f moments of Yb, none of the figures below is given as a value.", "They are fitted to E = −Σ J e·e over pairs of unit vectors, so a positive J favours parallel spins. There are 7 couplings, out to 7.2 Å, which take in those of longer bonds. Of the couplings, 4 are too small to tell from none, and taken as none. The fit misses the energies by 0.02 meV per spin, where those energies span 1.9 meV per spin. The spins are Yb 1.0 μB, by the orders' net moments. Spin–orbit coupling is left out, and the functional describes the f moments of Yb badly, so what follows may be far from the truth.", "The chief couplings in meV, each with the first atom's number of such neighbours: Yb–Yb +0.32 (2 at 4.19 Å), +0.30 (4 at 4.19 Å), +0.01 (4 at 5.94 Å).", "All of one atom's couplings add up to: Yb +1.88 meV.", "In the model this order is stable against every small turn, so no spiral, canting or other order lies lower.", "In a classical Monte Carlo (UppASD) it orders at 5.2 K, against 7.3 K in mean field. The Curie–Weiss temperature is +7.3 K for these classical spins.", "Magnons, by UppASD's linear spin-wave theory without anisotropy: their band is 7.4 meV wide, and the stiffness D of ħω = Dq² is 11 meV Å². That is an exchange stiffness A of 0.06 pJ/m.", "The remaining notes are on the crystal's structure and ground state.", "The magnetic order is undecided, since the lowest states are too close to rank with confidence.", "The gap depends on the order: in r²SCAN and on the same k-points, another state, with opposed spins and no net moment, has a gap that is 0.10 eV wider."]}, "run_times": {"this_property": ["r²SCAN single point, 14 runs (spin-polarised): from 15 s (20 atoms, 72 k-points) to 31 s (40 atoms, 32 k-points) on 16 vCPUs (AMD EPYC), summing to 5.2 min.", "r²SCAN single point (20 atoms, 72 k-points, spin-polarised): 36 s on 4 vCPUs (AMD EPYC).", "UppASD, classical Heisenberg Monte Carlo temperature scan with the model's ground state and spin waves (4 spins and 20 couplings per cell, supercells of some thousands of spins): 29 s on 16 vCPUs (AMD EPYC).", "Together these used 94 vCPU-minutes."]}}